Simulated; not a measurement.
{"property": "core-level binding energies and their shifts (XPS)", "surface": "bare cubic TaN(100), distorted", "species": "O3 (ozone), after a reaction on the surface. It is split into 3 × O (bonded to the surface's Ta). Within the adsorbate 2 O–O bonds opened. Within the slab 6 Ta–N bonds opened.", "structure_from": "r²SCAN+rVV10 in our DFT code relaxed it, after a search with a learned potential. That search was for the whole adsorbate and met this product on the way, so other products may lie lower, and the barrier to it wasn't calculated. In that functional it lies at -15.47 eV from the clean slab and the free adsorbate.", "series": ["Core levels of the products of the adsorption of oxidants on bare cubic TaN(100), distorted, changing the oxidant", "Core levels of the products of the adsorption of O3 on the bare (100) faces of cubic nitrides and carbides, changing the compound"], "slab": "The slab was cut from the bulk crystal, with 3 atomic layers. The lowest is held at the bulk's places. The best arrangements from annealing with the learned potential PET-MAD-S were at most 0.01 eV lower in DFT. Here its cell has 48 Ta, 48 N and 3 O in all, on 1.54 nm², which makes 0.65 of the added species per nm². Real cubic TaN has vacancies. This perfect, thin slab distorts, which lifts one top N in four and lowers the energy by about 0.17 eV for each top Ta. That pattern is this cell's, not a measured one, and an adsorbate can change it. The clean face is metastable, as a rearranged form of a slab of 64 atoms lies about 0.9 eV lower in r²SCAN+rVV10.", "definition": "A binding energy is the energy that takes one electron out of that atom's core shell, with the other electrons relaxed and the nuclei held, as in the main line of an X-ray photoelectron spectrum (XPS). It counts from the Fermi level. For a shift from a gas, the clean face's work function is added. A shift is this line less the other, so that a positive one is a higher binding energy. Its initial-state part is the change in the depth of the shell's Kohn–Sham level without a hole, and its final-state part is the rest, which is negative where the hole is better screened. Satellites, multiplets and vibrations are left out.", "method": "Plane-wave PAW DFT in VASP 6.6.1, in r²SCAN, RPBE and PBEsol, all on that one structure, with a cutoff of 450 eV, real-space projectors, Gaussian smearing of 0.15 eV, a Γ-centred 3×3 mesh, and the Coulomb kernel cut off across the vacuum. The PAW files are Ta_pv, N_GW and O. Each energy is the difference of two self-consistent total energies, with and without the hole (ΔSCF). The hole is spherical and has no spin, and the rest of the core is frozen. The runs have no spin. The electron goes to the Fermi level. Our own classical correction, for a charge and its mirror image with the calculated dipole, takes out the repulsion of the hole's periodic images. Charges are Bader's, from critic2, and count the hole's own. They're only a rough guide to a shift, since a hole makes its atom's basin swell, and the border between two atoms of one element moves easily. So a species' gain of Bader electrons overstates what the hole draws from the slab, most of all where its atom is bonded to the surface. A bond here is a distance within about 0.4 Å of the sum of two covalent radii.", "scale": "The calculation gives only differences, so each functional is made to match one measured line of each element, which no shift depends on: O 1s at 539.9 eV in H2O gas (as given by Ozaki et al., 2016); Ta 4f7/2 at 21.6 eV from the Fermi level in tantalum (as given by the X-Ray Data Booklet); N 1s at 405.52 eV in NH3 gas (as given by Jana and Herbert, 2023).", "known_errors": "Our lab check was on faces of metals, clean and with atoms or small molecules. r²SCAN missed 19 measured shifts of the substrate's own top atoms by 0.07 eV on average, or 20% of their mean size (RPBE by 0.06 eV and PBEsol by 0.06 eV), and by 0.1 at most, and had the right sign in 15 of the 15 of 0.2 eV or more. It missed 34 binding energies by 0.20 eV on average, or 0.05% (RPBE by 0.26 eV and PBEsol by 0.27 eV), and by 0.7 at most. In a change of those from one species or surface to another it missed by 0.29 eV, or 23% of the changes' mean size. That met our own marks. It had no case like this one, with such a species on this sort of substrate, so these values' errors may be larger. The scale of Ta is set in a metallic crystal, and carries over to other materials less well. On such scales r²SCAN's binding energies of gases were off from measurements by -0.1 to +0.1 eV for Sn, -1.2 to -0.3 eV for Ti, -1.1 to -0.3 eV for Cr, +0.3 to +0.4 eV for Fe and +0.2 to +0.9 eV for Co (at most 0.3%), and no other element was tested. A distance between such a line and another element's has that error too, and shifts between like compounds should be surer. On the molecules by which we chose the PAW files, r²SCAN's shifts differed on average from those of all-electron PySCF, whose whole core relaxes, by 0.03 eV for O (2%; 8 molecules; 0.05 eV in the final-state part alone), 0.19 eV for Ta (6%; 3 molecules; 0.07 eV in the final-state part alone) and 0.04 eV for N (1%; 8 molecules; 0.02 eV in the final-state part alone). In tests on Al, Cu or Ru, a line moved by 0.02 eV on average and 0.07 at most with the holes twice as far apart, at the same coverage (6 holes, in PBEsol); by 0.01 eV on average and 0.02 at most with a finer k-mesh (6 holes, in PBEsol); by 0.04 eV on average and 0.14 at most with a cutoff of 600 eV and exact projectors (6 holes, in r²SCAN). At the top of a tall species the holes' distance moved one by 0.11 eV. No thicker slab of a metal was tested. No shift of a surface species from a free molecule was checked against measurements, and such a one also has the error of the face's vacuum level. The lines are for this coverage, and include the field of the species in the other cells. In three PBEsol tests outside metals, a quarter of the coverage moved a line by 0.14 to 0.37 eV, or 14 to 27% of the species' change to the vacuum level. A line also depends on its structure: bonds 0.02 Å shorter moved one molecule's Hf 4f by 0.22 eV.", "substrate": {"about": "Its own lines are of a hole in a supercell of 128 atoms of the bulk crystal, at the slab's calculated lattice. The scales' crystals have lattices of their own, so even a pure metal's line can differ a little from the one that sets its scale.", "doubt": "Ta's levels in the clean slab's middle lie 0.8 eV higher than the bulk's, from the Fermi level in r²SCAN. So the slab is probably too thin, or too distorted, and its lines and shifts may be off by as much.", "binding_energy_eV": {"Ta 4f7/2": {"r²SCAN": 24.02, "RPBE": 23.92, "PBEsol": 23.89}, "N 1s": {"r²SCAN": 398.42, "RPBE": 398.45, "PBEsol": 398.64}}, "clean_face's_work_function_eV": {"r²SCAN": 3.28, "RPBE": 3.18, "PBEsol": 3.49}, "work_function_with_the_species_in_r²SCAN_eV": 4.04}, "lines": [{"line": "O 1s", "atom": "O1", "which_is": "O, bonded to 2 Ta of the surface", "atoms_like_it_with_itself": 2, "bond_lengths_ang": {"surface Ta": [1.92, 1.98]}, "height_over_the_clean_face's_outermost_heavy_atom_ang": 1.4, "binding_energy_eV": {"r²SCAN": 530.13, "RPBE": 530.13, "PBEsol": 530.26}, "shifts": [{"from": "free O3's O bonded to O", "eV": {"r²SCAN": -8.34, "RPBE": -8.27, "PBEsol": -8.03}, "initial-state_part_in_r²SCAN_eV": -4.11, "final-state_part_in_r²SCAN_eV": -4.23}], "in_r²SCAN": {"bader_charge_without_and_with_the_hole_e": [-1.11, -0.73], "species'_gain_of_bader_electrons_with_the_hole": 0.64, "correction_for_the_hole's_images_already_included_eV": -0.01}}, {"line": "O 1s", "atom": "O2", "which_is": "O, bonded to Ta of the surface", "atoms_like_it_with_itself": 1, "bond_lengths_ang": {"surface Ta": [1.72]}, "height_over_the_clean_face's_outermost_heavy_atom_ang": 1.7, "binding_energy_eV": {"r²SCAN": 529.92, "RPBE": 529.9, "PBEsol": 530.0}, "shifts": [{"from": "free O3's O bonded to O", "eV": {"r²SCAN": -8.55, "RPBE": -8.5, "PBEsol": -8.28}, "initial-state_part_in_r²SCAN_eV": -4.42, "final-state_part_in_r²SCAN_eV": -4.13}], "in_r²SCAN": {"bader_charge_without_and_with_the_hole_e": [-0.95, -0.62], "species'_gain_of_bader_electrons_with_the_hole": 0.7, "correction_for_the_hole's_images_already_included_eV": -0.01}}, {"line": "Ta 4f7/2", "atom": "Ta3", "which_is": "surface Ta bonded to 3 N, and to 2 O of the species", "atoms_like_it_with_itself": 1, "bond_lengths_ang": {"N": [1.98, 2.09, 2.38], "species O": [1.97, 1.98]}, "height_over_the_clean_face's_outermost_heavy_atom_ang": 0.2, "binding_energy_eV": {"r²SCAN": 24.61, "RPBE": 24.36, "PBEsol": 24.29}, "shifts": [{"from": "the substrate's own line", "eV": {"r²SCAN": 0.59, "RPBE": 0.44, "PBEsol": 0.4}, "initial-state_part_in_r²SCAN_eV": 0.27, "final-state_part_in_r²SCAN_eV": 0.32}], "in_r²SCAN": {"bader_charge_without_and_with_the_hole_e": [2.4, 1.97], "correction_for_the_hole's_images_already_included_eV": 0.0}}, {"line": "Ta 4f7/2", "atom": "Ta4", "which_is": "surface Ta bonded to 5 N, and to O of the species", "atoms_like_it_with_itself": 1, "bond_lengths_ang": {"N": [1.96, 2.06, 2.09, 2.39, 2.72], "species O": [1.92]}, "height_over_the_clean_face's_outermost_heavy_atom_ang": -0.1, "binding_energy_eV": {"r²SCAN": 24.34, "RPBE": 24.09, "PBEsol": 24.02}, "shifts": [{"from": "the substrate's own line", "eV": {"r²SCAN": 0.32, "RPBE": 0.17, "PBEsol": 0.13}, "initial-state_part_in_r²SCAN_eV": -0.02, "final-state_part_in_r²SCAN_eV": 0.34}], "in_r²SCAN": {"bader_charge_without_and_with_the_hole_e": [2.3, 1.87], "correction_for_the_hole's_images_already_included_eV": 0.0}}, {"line": "Ta 4f7/2", "atom": "Ta5", "which_is": "surface Ta bonded to 5 N, and to O of the species", "atoms_like_it_with_itself": 1, "bond_lengths_ang": {"N": [1.96, 2.18, 2.28, 2.33, 2.35], "species O": [1.94]}, "height_over_the_clean_face's_outermost_heavy_atom_ang": -0.1, "binding_energy_eV": {"r²SCAN": 24.55, "RPBE": 24.31, "PBEsol": 24.25}, "shifts": [{"from": "the substrate's own line", "eV": {"r²SCAN": 0.53, "RPBE": 0.4, "PBEsol": 0.36}, "initial-state_part_in_r²SCAN_eV": 0.35, "final-state_part_in_r²SCAN_eV": 0.18}], "in_r²SCAN": {"bader_charge_without_and_with_the_hole_e": [2.34, 1.88], "correction_for_the_hole's_images_already_included_eV": 0.0}}, {"line": "Ta 4f7/2", "atom": "Ta6", "which_is": "surface Ta bonded to 4 N, and to O of the species", "atoms_like_it_with_itself": 1, "bond_lengths_ang": {"N": [2.05, 2.18, 2.22, 2.33], "species O": [1.72]}, "height_over_the_clean_face's_outermost_heavy_atom_ang": 0.0, "binding_energy_eV": {"r²SCAN": 24.44, "RPBE": 24.18, "PBEsol": 24.1}, "shifts": [{"from": "the substrate's own line", "eV": {"r²SCAN": 0.41, "RPBE": 0.26, "PBEsol": 0.21}, "initial-state_part_in_r²SCAN_eV": -0.42, "final-state_part_in_r²SCAN_eV": 0.83}], "in_r²SCAN": {"bader_charge_without_and_with_the_hole_e": [2.37, 2.05], "correction_for_the_hole's_images_already_included_eV": 0.0}}], "agreement_of_the_functionals": {"shifts_whose_sign_they_agree_on": 6, "shifts_whose_sign_they_disagree_on": 0, "their_mean_span": "0.22 eV, or 7% of the shifts' mean size"}, "clean_face's_top_atoms'_binding_energies_in_r²SCAN_eV": ["Ta bonded to 5 N, 0.7 Å deep: 23.85"], "structure": {"about": "In Å, with z along the outward normal. The atoms with lines are numbered, and the rest of the species and the slab's nearest atoms follow.", "cell_ang": [[12.409, 0.0, 0.0], [0.0, 12.409, 0.0], [0.0, 0.0, 17.0]], "atoms": ["O1 0.00 0.00 0.00", "O2 -3.33 1.01 0.36", "Ta3 -0.39 -1.57 -1.13", "Ta4 -0.15 1.23 -1.47", "Ta5 -3.18 -2.31 -1.45", "Ta6 -3.30 0.91 -1.36", "O -1.86 -2.27 -0.02", "N -0.08 0.78 -3.38", "N -3.02 -2.15 -3.40", "N -1.83 -0.43 -1.86", "N -1.70 2.52 -1.85", "N -0.16 -2.08 -3.15", "N 1.49 2.49 -1.79", "N -4.79 2.39 -1.93", "N -4.74 -3.79 -1.83", "N -4.76 -0.71 -1.78", "N -1.74 -4.07 -1.97", "N 1.71 -0.72 -1.86", "N -3.20 0.88 -4.17", "Ta 0.04 4.21 -2.07", "N 1.58 -3.87 -1.94", "Ta -1.48 2.24 -4.15", "Ta -6.40 0.76 -2.05", "Ta 1.29 2.29 -4.12", "Ta -4.54 -3.56 -4.11", "Ta -3.33 4.08 -2.04", "Ta -3.30 -5.50 -2.07", "Ta -1.56 -3.53 -4.04", "Ta -6.41 -2.14 -2.08", "Ta -1.56 -0.70 -4.09", "Ta -4.54 -0.85 -4.15"]}, "run_times": ["the ground state of a slab in VASP, in PBEsol and then RPBE and then r²SCAN (99 atoms): 1,609 s on 16 vCPUs (Intel Xeon).", "a core hole of a slab in VASP, in PBEsol and then RPBE and then r²SCAN, 6 runs (99 atoms): 1,296 to 2,914 s each on 16 vCPUs (AMD EPYC, Intel Xeon)."]}